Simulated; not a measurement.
{"formula": "La6Ga2Ge", "space_group": "Immm", "property": "electric field gradients and quadrupole couplings", "method": {"name": "r²SCAN", "program": "dft", "known_error": "In our tests on 74 crystals, none a known magnet or with a U, 83 quadrupole couplings lay typically 10% from the measured ones, but small ones can be far off, and in four salts with nearly degenerate d orbitals Fe's Mössbauer splittings were mostly 1.6 to 3 times too large."}, "notes": ["The gradients are for atoms at rest. Vzz is the tensor's principal value of largest size. A coupling is the size of eQVzz/h, for the isotope's tabulated quadrupole moment Q (Stone, IAEA, INDC(NDS)-0833, 2021). A site's number counts its element's sites in the structure's order.", "The gradients are those of the magnetic state, whose order, uneven filling of the orbitals or slight distortion can give a site a gradient or an asymmetry that the structure's symmetry forbids. Where it makes a site's atoms differ, the largest is given. An NQR line leaves out the hyperfine field of that order, which would split it."], "caution": "Some of these results are doubtful; see the notes after them.", "structure": {"cell": {"a": 10.02, "b": 10.422, "c": 10.733}, "sites": [["La", "8l", 0, 0.3051, 0.2454], ["La", "8m", 0.2109, 0, 0.1692], ["La", "8n", 0.2645, 0.3281, 0], ["Ga", "4g", 0, 0.133, 0], ["Ga", "4i", 0, 0, 0.3808], ["Ge", "2b", 0, 0.5, 0.5], ["Ge", "2d", 0.5, 0, 0.5]], "relaxed_in": "r²SCAN", "starting_structure": "a calculated one from the Alexandria database"}, "values": {"sites": {"La1": {"Vzz_1e21_V_per_m2": 14.9, "asymmetry": 0.45, "isotope": "139La", "quadrupole_coupling_size_MHz": 74.1, "highest_NQR_line_MHz": 15.5}, "La2": {"Vzz_1e21_V_per_m2": -8.43, "asymmetry": 0.02, "isotope": "139La", "quadrupole_coupling_size_MHz": 42.0, "highest_NQR_line_MHz": 8.99}, "La3": {"Vzz_1e21_V_per_m2": -15.4, "asymmetry": 0.02, "isotope": "139La", "quadrupole_coupling_size_MHz": 76.5, "highest_NQR_line_MHz": 16.4}, "Ga1": {"Vzz_1e21_V_per_m2": 4.93, "asymmetry": 0.13, "Vzz_axis": "along b (towards a neighbouring Ga)", "isotope": "69Ga", "quadrupole_coupling_size_MHz": 20.4, "highest_NQR_line_MHz": 10.2}, "Ga2": {"Vzz_1e21_V_per_m2": -1.45, "asymmetry": 0.4, "Vzz_axis": "along a", "isotope": "69Ga", "quadrupole_coupling_size_MHz": 5.98, "highest_NQR_line_MHz": 3.07}, "Ge1": {"Vzz_1e21_V_per_m2": 6.77, "asymmetry": 0.84, "isotope": "73Ge", "quadrupole_coupling_size_MHz": 32.1, "highest_NQR_line_MHz": 5.03}, "Ge2": {"Vzz_1e21_V_per_m2": 5.68, "asymmetry": 0.83, "isotope": "73Ge", "quadrupole_coupling_size_MHz": 26.9, "highest_NQR_line_MHz": 4.22}}}, "ground_state": {"method": "r²SCAN", "program": "dft", "energy_above_hull_meV_per_atom": 88, "magnetic_order": "ferromagnetic", "kind_of_order_is_decided_in_this_method": false}, "notes_on_the_results": {"notes": ["By Löwdin's projections, Ga1's p orbital along the axis of Vzz holds 0.70 electrons, and the two across it 0.83 each on average; Ga2's p orbital along the axis of Vzz holds 0.83 electrons, and the two across it 0.82 each on average. These counts move charge from anions to cations, so they compare only between sites with like neighbours, and to about 0.03 electron. In our tests an imbalance of under 0.2 electron followed the gradient poorly.", "At La1, La2, La3, Ge1 and Ge2, a coarser mesh of k-points may change the gradient by up to a quarter, or by 0.04 × 10²¹ V/m² where it is small.", "Where the asymmetry is near 1, Vzz's sign and axis say little.", "The remaining notes are on the crystal's structure and ground state.", "The magnetic order is undecided, since the lowest states are too close to rank with confidence. DFT often gives a metal weak moments that the real one lacks, so this one's may not be real."]}, "run_times": {"this_property": ["r²SCAN single point with electric field gradients, 2 runs (18 atoms, spin-polarised): 2.0 min (192 k-points) and 2.9 min (7×7×7 k-mesh) on 16 vCPUs (Intel Xeon).", "r²SCAN single point (18 atoms, 192 k-points, spin-polarised): 3.0 min on 16 vCPUs (Intel Xeon).", "Together these used 2.1 vCPU-hours."]}}